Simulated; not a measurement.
{"formula": "Ba3Gd2P4S16", "space_group": "Pbcn", "property": "relaxed structure and ground state", "method": {"name": "vdW-DF2", "program": "VASP 6.6.1", "in_general": "The crystal is relaxed with density functional theory in VASP, a plane-wave PAW code, using vdW-DF2, a nonlocal van der Waals functional, with spin. DFT starts from a learned potential's guess (PET-MAD or PET-OMat) where that lies near the starting structure, and from the starting structure too where the guess goes far. A few collinear magnetic orders are tried wherever a moment survives, and the relaxation keeps the starting symmetry unless such an order lowers it. All this is at 0 K, for perfectly ordered crystals, without zero-point energy, spin–orbit coupling or a Hubbard U. VASP gives the energies, forces and stresses, and our own optimiser moves the atoms and the cell, with the stress corrected for the finite cutoff."}, "values": {"volume_Å3_per_atom": 27.31, "density_g_per_cm3": 3.32, "formation_energy_eV_per_atom": -1.277, "band_gap_eV": 1.08, "least_direct_gap_eV": 1.08, "magnetic_order": "antiferromagnetic", "net_spin_moment_μB_per_formula_unit": 0.0, "largest_atomic_spin_moment_μB": 6.88}, "structure": {"cell": {"a": 19.767, "b": 10.579, "c": 13.062}, "sites": [["Ba", "4c", 0, 0.1185, 0.25], ["Ba", "8d", 0.2271, 0.2125, 0.6092], ["Gd", "8d", 0.0742, 0.3705, 0.8881], ["P", "8d", 0.1037, 0.4941, 0.1412], ["P", "8d", 0.1309, 0.0588, 0.9521], ["S", "8d", 0.0179, 0.3869, 0.1008], ["S", "8d", 0.0326, 0.1165, 0.9141], ["S", "8d", 0.0701, 0.3212, 0.6694], ["S", "8d", 0.1463, 0.0668, 0.1124], ["S", "8d", 0.1491, 0.1191, 0.3951], ["S", "8d", 0.1527, 0.4322, 0.2694], ["S", "8d", 0.1686, 0.4959, 0.5169], ["S", "8d", 0.1924, 0.2037, 0.8875]], "relaxed_in": "vdW-DF2", "starting_structure": "a measured one from the Crystallography Open Database", "before_relaxation": {"space_group": "Pbcn", "cell": {"a": 19.127, "b": 10.28, "c": 12.648}, "sites": [["Ba", "4c", 0, 0.1196, 0.25], ["Ba", "8d", 0.2279, 0.2108, 0.6111], ["Gd", "8d", 0.0737, 0.3714, 0.8871], ["P", "8d", 0.1032, 0.4957, 0.1396], ["P", "8d", 0.131, 0.0597, 0.9517], ["S", "8d", 0.0167, 0.3871, 0.1005], ["S", "8d", 0.032, 0.1165, 0.9139], ["S", "8d", 0.0699, 0.3188, 0.6674], ["S", "8d", 0.1464, 0.0685, 0.1126], ["S", "8d", 0.1505, 0.1185, 0.3946], ["S", "8d", 0.1529, 0.4325, 0.2688], ["S", "8d", 0.1688, 0.4931, 0.5148], ["S", "8d", 0.193, 0.205, 0.8859]]}}, "measured": ["The calculation began from the structure of COD 4000672 (Klawitter et al., Chemistry of Materials, 2005, doi:10.1021/cm051860n)."], "notes_on_the_results": {"notes": ["Relaxed Ba₃Gd₂P₄S₁₆: space group Pbcn, 100 atoms in the primitive cell, 27.31 Å³ per atom, 3.32 g/cm³", "Neighbours: Ba1 has 8 S at 3.35 to 3.50 Å. Ba2 has 9 S at 3.31 to 3.70 Å. Gd has 8 S at 2.83 to 3.15 Å. P1 and P2 have 4 S at 2.04 to 2.13 Å. S1 and S3 have 1 P at 2.10 to 2.11 Å, 2 Gd at 2.91 to 3.15 Å and 1 Ba at 3.40 to 3.46 Å. S2 and S6 have 1 P at 2.04 to 2.10 Å, 1 Gd at 2.83 to 3.03 Å and 1 Ba at 3.35 to 3.52 Å. S4 has 1 P at 2.12 Å and 3 Ba (1 at 3.36, 1 at 3.42 and 1 at 3.45 Å). S5 has 1 P at 2.06 Å and 2 Ba at 3.34 and 3.50 Å. S7 and S8 have 1 P at 2.07 to 2.13 Å, 1 Gd at 2.88 to 2.93 Å and 2 Ba at 3.31 to 3.70 Å. The shortest Ba–P distance is 3.97 Å.", "Formation energy: −1.277 eV per atom, from bcc Ba (space group Im-3m), hcp Gd (space group P6_3/mmc, antiferromagnetic in vdW-DF2, unlike the real metal), black P (space group Cmce; measured enthalpies usually start from red P or else from white P, which lies higher) and orthorhombic S₈ (space group Fddd).", "Magnetism: undecided, since the lowest states are too close to rank with confidence. One has a net moment of 14.0 μB per formula unit, and the results here are for another, which is antiferromagnetic, with no net moment. Spins are parallel out to 4.65 Å, and opposed in all of the Gd–Gd pairs at 4.97 Å and in all at 7.08 Å. The spins form (010) layers 2.5 to 2.7 Å apart, two up and two down. The moments within atomic spheres, whose radii are about 0.4 of each atom's shortest bond and so grow with it, are Gd ±6.88 μB. A doubled cell would be over our limit of 80 atoms, so spins that are one cell apart were parallel in every start.", "This is the lowest state found from five collinear starts. On the structure relaxed from parallel spins, rougher runs with fewer k-points give the states these energies in meV per Gd, by the share of Gd–Gd pairs that are opposed: this order (none at 4.65 Å, all at 4.97 Å and all at 8.73 Å), −0.4; none at 4.65 Å, all at 4.97 Å and none at 8.73 Å, −0.4; all at 4.65 Å, all at 4.97 Å and all at 8.73 Å, −0.3; all at 4.65 Å, all at 4.97 Å and none at 8.73 Å, −0.3; parallel, 0. With the full k-points, and relaxed only where that promised a gain, this state lies 0.5 meV per Gd below parallel spins. Relaxing this order promised next to no gain, so its structure is the one to which the parallel start relaxed.", "Band gap (vdW-DF2): 1.08 eV, direct, at Γ. The conduction bands are as low at the zone-boundary point k = (0, 0.5, 0), to within 0.01 eV. Here k is in the reciprocal axes of the conventional cell."]}, "run_times": {"this_calculation": ["The learned potential PET-OMat, first guess at the structure, which DFT may not use (100 atoms): 11 s on 4 vCPUs (AMD EPYC).", "VASP, vdW-DF2 single point, 8 runs (100 atoms, spin-polarised): from 30 min (4 k-points, light settings) to 2.9 h (8 k-points) on 32 vCPUs (AMD EPYC), summing to 9.2 h.", "The learned potential PET-OMat, finite-difference Hessian to precondition DFT's relaxation (100 atoms): 23 s on 4 vCPUs (AMD EPYC).", "VASP, vdW-DF2 relaxation (100 atoms, 4 k-points, spin-polarised, 5 steps): 3.1 h on 32 vCPUs (AMD EPYC).", "VASP, vdW-DF2 single point with band energies (100 atoms, 8 k-points, bands at 28 k-points, spin-polarised): 7.6 h on 32 vCPUs (AMD EPYC).", "Together these used 636 vCPU-hours."]}}